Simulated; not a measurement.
{"formula": "As2O5", "space_group": "P2_12_12_1", "property": "relaxed structure and ground state", "method": {"name": "vdW-DF2", "program": "VASP 6.6.1", "in_general": "The crystal is relaxed with density functional theory in VASP, a plane-wave PAW code, using vdW-DF2, a nonlocal van der Waals functional, with spin. DFT starts from a learned potential's guess (PET-MAD or PET-OMat) where that lies near the starting structure, and from the starting structure too where the guess goes far. A few collinear magnetic orders are tried wherever a moment survives, and the relaxation keeps the starting symmetry unless such an order lowers it. All this is at 0 K, for perfectly ordered crystals, without zero-point energy, spin–orbit coupling or a Hubbard U. VASP gives the energies, forces and stresses, and our own optimiser moves the atoms and the cell, with the stress corrected for the finite cutoff."}, "structure": {"cell": {"a": 4.815, "b": 8.742, "c": 8.99}, "sites": [["As", "4a", 0.1135, 0.03, 0.2837], ["As", "4a", 0.1212, 0.654, 0.9022], ["O", "4a", 0.0509, 0.0026, 0.4755], ["O", "4a", 0.0852, 0.3217, 0.5364], ["O", "4a", 0.1512, 0.117, 0.7538], ["O", "4a", 0.1862, 0.5229, 0.3254], ["O", "4a", 0.2145, 0.2205, 0.2491]], "relaxed_in": "vdW-DF2", "starting_structure": "a measured one from the Crystallography Open Database", "before_relaxation": {"space_group": "P2_12_12_1", "cell": {"a": 4.626, "b": 8.45, "c": 8.646}, "sites": [["As", "4a", 0.116, 0.0326, 0.2836], ["As", "4a", 0.1216, 0.6525, 0.9015], ["O", "4a", 0.05, 0.0061, 0.4743], ["O", "4a", 0.0951, 0.3166, 0.5403], ["O", "4a", 0.1329, 0.1061, 0.7547], ["O", "4a", 0.1683, 0.5155, 0.3324], ["O", "4a", 0.2112, 0.2257, 0.251]]}}, "values": {"volume_Å3_per_atom": 13.52, "density_g_per_cm3": 4.03, "formation_energy_eV_per_atom": -1.0, "band_gap_eV": 1.05, "least_direct_gap_eV": 1.07, "magnetic_order": "none"}, "measured": ["Measured at an unlisted temperature: a = 4.626 Å, b = 8.450 Å and c = 8.646 Å (Jansen, Angewandte Chemie, 1977; COD 9012846). The relaxed volume is 12.0% larger. In the measured cell, the relaxed fractional coordinates put every atom within 0.13 Å of its measured place."], "notes_on_the_results": {"notes": ["Relaxed As₂O₅: space group P2_12_12_1, 28 atoms in the primitive cell, 13.52 Å³ per atom, 4.03 g/cm³", "Neighbours: As1 has 4 O at 1.73 to 1.77 Å [AsO₄ tetrahedron, angles 99 to 120°]. As2 has 6 O at 1.86 to 1.95 Å [AsO₆ octahedron, angles 82 to 98°]. O1, O2, O4 and O5 have 2 As at 1.75 to 1.93 Å (122 to 133° apart). O3 has 2 As at 1.73 and 1.95 Å (132° apart).", "Formation energy: −1.000 eV per atom, from grey As (space group R-3m) and O₂ molecules.", "Magnetism: no moments survive from a start with parallel spins.", "Band gap (vdW-DF2): 1.05 eV, indirect, from the zone-boundary point k = (0, 0.5, 0.5) to Γ. The least direct gap is 1.07 eV, at Γ. Here k is in the reciprocal axes of the conventional cell."]}, "run_times": {"this_calculation": ["VASP, vdW-DF2 single point, 2 runs (28 atoms): 2.3 min (54 k-points) and 2.6 min (16 k-points, spin-polarised, light settings) on 32 vCPUs (AMD EPYC).", "The learned potential PET-OMat, finite-difference Hessian to precondition DFT's relaxation (28 atoms): 11 s on 4 vCPUs (AMD EPYC).", "VASP, vdW-DF2 relaxation (28 atoms, 16 k-points, 4 steps): 5.1 min on 32 vCPUs (AMD EPYC).", "VASP, vdW-DF2 single point with band energies (28 atoms, 24 k-points, bands at 62 k-points): 4.1 min on 32 vCPUs (Intel Xeon).", "Together these used 7.5 vCPU-hours."]}}